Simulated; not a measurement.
{"formula": "K2BiO3", "space_group": "C2/m", "property": "band gap", "method": {"name": "HSE06, without phonons or spin–orbit coupling, but for the values that name the coupling", "program": "dft", "known_error": "In our tests HSE06 closed several narrow gaps, of up to 0.3 eV, and an optical one of 0.75 eV. A zero can also be false where the real crystal has a lower symmetry."}, "notes": ["The calculation keeps the crystal's symmetry, so it could miss a gap that needs orbitals or charges to order, or atoms to pair."], "caution": "The crystal's structure or ground state is in some doubt; see the notes after the results.", "values": {"band_gap_eV": 0.0, "band_gap_with_spin_orbit_eV": 0.0}, "structure": {"cell": {"a": 6.228, "b": 10.758, "c": 6.527, "beta": 109.11}, "sites": [["K", "2a", 0, 0, 0], ["K", "2d", 0, 0.5, 0.5], ["K", "4g", 0, 0.3443, 0], ["Bi", "4h", 0, 0.1673, 0.5], ["O", "4i", 0.1824, 0, 0.6949], ["O", "8j", 0.2391, 0.193, 0.3033]], "relaxed_in": "r²SCAN", "starting_structure": "a calculated one from the Alexandria database"}, "ground_state": {"method": "r²SCAN", "program": "dft", "energy_above_hull_meV_per_atom": 44, "band_gap_eV": 0.0, "band_gap_with_spin_orbit_eV": 0.0, "magnetic_order": "none"}, "notes_on_the_results": {"notes": ["The valence and conduction bands overlap, by at least 0.04 eV.", "When HSE06 is made self-consistent with spin–orbit coupling, any gap is still under 0.05 eV.", "The remaining notes are on the crystal's structure and ground state.", "Another structure of this formula, one built by analogy in space group C2/c, lies 35 meV per atom below the crystal.", "The ground state's bands, in r²SCAN, touch or overlap only slightly, and that functional can close a real gap."]}, "run_times": {"this_property": ["HSE06 single point with band energies (12 atoms, 84 k-points, bands at 8 k-points): 22 s on 16 vCPUs (Intel Xeon).", "HSE06+SOC single point with band energies (12 atoms, 84 k-points, bands at 2 k-points): 99 s on 32 vCPUs (AMD EPYC).", "Together these used 59 vCPU-minutes."]}}